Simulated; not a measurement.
{"formula": "ZnCo3F8", "space_group": "C222", "property": "band gap", "method": {"name": "HSE06, without phonons or spin–orbit coupling", "program": "dft", "known_error": "In our tests on 44 magnetic insulators of 3d metals, HSE06 missed the measured gap, mostly an edge of absorption, by 0.7 eV on average, and was usually too wide."}, "notes": ["The least direct gap is taken within one spin.", "Excitations within a partly filled d shell can absorb light far below this gap.", "Coordinates of k are in the reciprocal axes of the conventional cell.", "The remaining notes are on the crystal's structure and ground state.", "r²SCAN+U can choose the wrong magnetic order, or give one to a crystal that really has none."], "caution": "The crystal's structure or ground state is in some doubt; see the notes after the results.", "structure": {"cell": {"a": 5.436, "b": 9.515, "c": 6.083}, "sites": [["Zn", "2a", 0, 0, 0], ["Co", "2d", 0, 0, 0.5], ["Co", "4k", 0.25, 0.25, 0.2487], ["F", "4g", 0, 0.215, 0], ["F", "4h", 0, 0.2145, 0.5], ["F", "8l", 0.2403, 0.0339, 0.2474]], "relaxed_in": "r²SCAN+U (U = 2.3 eV on Co)", "starting_structure": "a calculated one from the Alexandria database"}, "values": {"band_gap_eV": 4.9, "gap_type": "between opposite spins", "valence_top_at": "zone-boundary point k = (0, 0, 0.5)", "conduction_bottom_at": "Γ", "least_direct_gap_eV": 4.96, "least_direct_gap_at": "Γ", "sizes_of_the_largest_moments_within_atomic_spheres_μB": {"Co": 2.67}}, "ground_state": {"method": "r²SCAN+U", "program": "dft", "energy_above_hull_meV_per_atom": 86, "band_gap_eV": 3.87, "magnetic_order": "ferrimagnetic", "kind_of_order_is_decided_in_this_method": false}, "notes_on_the_results": {"notes": ["The valence top is in the minority spin, and the conduction bottom in the other.", "The remaining notes are on the crystal's structure and ground state.", "The magnetic order is undecided, since the lowest states are too close to rank with confidence."]}, "run_times": {"this_property": ["HSE06 single point with band energies (12 atoms, 32 k-points, bands at 5 k-points, spin-polarised): 49 s on 16 vCPUs (AMD EPYC)."]}}